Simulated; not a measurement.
{"formula": "Sr8Pd2N", "space_group": "C2/m", "property": "plasma frequency and Fermi velocity", "method": {"name": "r²SCAN+rVV10", "program": "The DFT code and BoltzTraP2 26.3.1", "known_error": "In our tests on 28 metals, its plasma frequencies missed the measured ones by 13% in the median and were mostly too high, most of all in the magnets Fe and FeSn, at 1.7 and 2.6 times the measured."}, "notes": ["BoltzTraP2 interpolated the bands from 1152 irreducible k-points. The sums over the Fermi surface are at 300 K, without spin–orbit coupling. The plasma frequency is Drude's, unscreened. All electrons are taken to have one mean free path λ, which isn't calculated. Correlations that make electrons heavier are left out.", "These are the figures of the magnetic order that is given, and can change much with that order."], "caution": "The crystal's structure or ground state is in some doubt; see the notes after the results.", "structure": {"cell": {"a": 23.515, "b": 4.043, "c": 8.577, "beta": 91.01}, "sites": [["Sr", "4i", 0.1103, 0, 0.9941], ["Sr", "4i", 0.1153, 0, 0.5035], ["Sr", "4i", 0.2497, 0, 0.2489], ["Sr", "4i", 0.4925, 0, 0.7953], ["Pd", "4i", 0.3539, 0, 0.7487], ["N", "2a", 0, 0, 0]], "relaxed_in": "r²SCAN+rVV10", "starting_structure": "a calculated one from the Alexandria database"}, "values": {"plasma_frequency_eV": 2.21, "rms_fermi_velocity_1e5_m_per_s": 3.45, "resistivity_times_mean_free_path_1e-16_ohm_m2": 38.9, "lowest_plasma_frequency_eV": 1.91, "highest_plasma_frequency_eV": 2.43, "resistivity_times_mean_free_path_along_best_axis_1e-16_ohm_m2": 30.9, "resistivity_times_mean_free_path_along_worst_axis_1e-16_ohm_m2": 49.7, "spin_polarisation_of_current_percent": -23}, "ground_state": {"method": "r²SCAN+rVV10", "program": "dft", "energy_above_hull_meV_per_atom": 51, "magnetic_order": "ferromagnetic", "kind_of_order_is_decided_in_this_method": false}, "notes_on_the_results": {"notes": ["The plasma frequency is 2.43 eV along b, 2.25 at 17° from c and 1.91 at 17° from the normal to the bc plane, with a root mean square of 2.21.", "The resistivity times λ is 30.9 × 10⁻¹⁶ Ω m² along b, 40.6 at 5° from c and 49.7 at 5° from the normal to the bc plane, with a harmonic mean of 38.9.", "The mean plasma frequency is 1.37 eV for the majority spin and 1.73 eV for the minority spin, which add in squares. In these sums the two spins have 0.32 and 0.27 states per eV and atom, with root-mean-square velocities of 2.91 and 4.00 × 10⁵ m/s. With one relaxation time, the current's spin polarisation is 23%, in favour of the minority spin.", "The remaining notes are on the crystal's structure and ground state.", "The magnetic order is undecided, since no order with opposed spins was tried. DFT often gives a metal weak moments that the real one lacks, so this one's may not be real."]}, "run_times": {"this_property": ["r²SCAN+rVV10 single point with band energies, 8 runs (11 atoms, 240 k-points, spin-polarised): from 56 s (bands at 388 k-points) to 1.9 min (bands at 153 k-points) on 16 vCPUs, summing to 12 min.", "BoltzTraP2, band interpolation and Boltzmann transport, 4 runs (11 atoms, 14 bands): from 3 s (64 irreducible k-points) to 8 s (1,152 irreducible k-points) on 4 vCPUs (AMD EPYC), summing to 17 s.", "Together these used 3.1 vCPU-hours."]}}